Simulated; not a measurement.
{"formula": "Au2Al", "space_group": "I4/mmm", "property": "phonon-limited electrical resistivity", "method": {"name": "An attempt at harmonic phonons and their coupling to the electrons by linear response in PBEsol, with spin–orbit coupling", "program": "dft", "known_error": "In our tests on 16 heavy metals it gave 0.6 to 1.3 times the measured resistivities, and typically 0.85 times."}, "notes": ["The second relaxation has no spin–orbit coupling.", "It's in PBEsol since we don't run r²SCAN's linear response with spin–orbit coupling.", "The remaining notes are on the crystal's structure and ground state.", "A real form can lie above another if it is made at high pressure or temperature. DFT can also misrank two forms, as r²SCAN puts rutile above anatase, and hcp Co above bcc."], "caution": "The crystal's structure or ground state is in some doubt; see the notes after the results.", "values": {"resistivity_300K_microohm_cm": null}, "structure": {"cell": {"a": 3.336, "c": 8.829}, "sites": [["Au", "4e", 0, 0, 0.3441], ["Al", "2a", 0, 0, 0]], "relaxed_in": "r²SCAN", "starting_structure": "a calculated one from the Materials Project"}, "ground_state": {"method": "r²SCAN", "program": "dft", "energy_above_hull_meV_per_atom": 18, "magnetic_order": "none"}, "notes_on_the_results": {"notes": ["No value is given. In PBEsol it has an imaginary harmonic phonon, of 4.5i meV at q = (0.5, 0, 0) in the reciprocal axes of the cell that is given. The crystal may distort, or be held by its atoms' own motion, or the functional may be wrong. A mode this small can also come from too few k-points. In that phonon, Au has 67% of the atoms' mean square displacement and Al 33%. That displacement is 58% along c and 42% in the plane of a and b. Of the mean square motion between Au and its nearest neighbours (Al and Au), 3% is along the bonds and the rest across them. For the linear response, the crystal was first relaxed again in PBEsol, where its volume is 1.5% smaller.", "The remaining notes are on the crystal's structure and ground state.", "Another structure of this formula, one built by analogy in space group Cmc2_1, lies 14 meV per atom below the crystal."]}, "run_times": {"this_property": ["PBEsol single point (3 atoms, 200 k-points): 4 s on 4 vCPUs (AMD EPYC).", "PBEsol relaxation, 2 runs (3 atoms): 9 s (864 k-points, 6 steps) and 15 s (4,608 k-points, 5 steps) on 4 vCPUs (AMD EPYC).", "PBEsol+SOC DFPT electron–phonon coupling with its ground state, Boltzmann resistivity and Eliashberg equations, stopped early after an imaginary phonon (3 atoms, 864 k-points, 32-point q-mesh): 73 s on 60 vCPUs (Intel Xeon).", "Together these used 75 vCPU-minutes."]}}